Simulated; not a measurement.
{"formula": "Ba2GaNbO6", "space_group": "Fm-3m", "property": "orbital make-up of the electronic states", "method": {"name": "r²SCAN, with Löwdin's projections of the states", "program": "our DFT code", "known_error": "In our tests on 61 crystals, our DFT code and VASP agreed within 0.05 eV on a centre and 1 point on a share nine times in ten, but another choice of orbitals often changes a share by 10 to 60% of itself, and typically moves a centre by 0.1 eV, or by 0.3 for an early metal's d and 0.7 for a metal's p."}, "notes": ["Our DFT code projects the states on free atoms' orbitals, made orthogonal by Löwdin's method, and our own script averages over energy, so counts and shares are approximate.", "A shell's centre is the mean energy of the middle 80% of its filled states, over all its element's atoms, and its marks are the means around their 10% and 90% points. Its count includes its share of the bonds, so a formally empty shell has one too.", "What a shell has below the lowest energy that is counted, as in the 2s bands of N, O and F, is left out, so its count can be short.", "Energies are from the valence-band top, and states are counted down to −12 eV, or −17 for Ba 5p and Ga 4s. A shell may have gaps between its marks, so its centre is a mean and needn't be a level. Weight in a distant band can pull a mark far out, and the centre too.", "The shares of the highest filled and the lowest empty state are means over any states that are degenerate with them. Those within 0.3 eV can differ, since a flatter band nearby can outweigh that state.", "The rest of the states lies in shells that aren't named, such as most elements' outer s, or in no orbital, as between the atoms. Most metals' empty p shells aren't projected on, so their neighbours' counts and shares take in part of that weight.", "The empty d shell of Ba is projected on for the shares, and not for the counts.", "The d shell of Ba is wide enough to take in part of the neighbours' states, so its weight in the filled states can be too high.", "These states are calculated without spin–orbit coupling, which would split Ba 5p.", "The remaining notes are on the crystal's structure and ground state.", "In a wide-gap oxide of Ti, V, Nb, Ta, Mo or W, the gap in r²SCAN is typically 0 to 15% below the measured edge of absorption, by our tests."], "structure": {"cell": {"a": 8.064}, "sites": [["Ba", "8c", 0.25, 0.25, 0.25], ["Ga", "4a", 0, 0, 0], ["Nb", "4b", 0.5, 0.5, 0.5], ["O", "24e", 0.2516, 0, 0]], "relaxed_in": "r²SCAN", "starting_structure": "a calculated one from the Alexandria database"}, "values": {"filled_shells": {"Ba 5p": {"electrons_per_atom": 5.9, "centre_eV": -10.05, "lower_mark_eV": -10.4, "upper_mark_eV": -8.2}, "Ga 4s": {"electrons_per_atom": 0.5, "centre_eV": -5.95, "lower_mark_eV": -6.3, "upper_mark_eV": -4.6}, "Ga 4p": {"electrons_per_atom": 0.8, "centre_eV": -3.72, "lower_mark_eV": -6.1, "upper_mark_eV": -1.8}, "Nb 4d": {"electrons_per_atom": 2.7, "centre_eV": -3.27, "lower_mark_eV": -5.7, "upper_mark_eV": -2.3}, "O 2p": {"electrons_per_atom": 5.1, "centre_eV": -1.85, "lower_mark_eV": -4.5, "upper_mark_eV": -0.4}}, "shares_within_0.3_eV_of_the_valence_band_top_percent": {"O 2p": 97, "Ba 5d": 2, "the rest": 2}, "shares_within_0.3_eV_of_the_conduction_band_bottom_percent": {"Nb 4d": 68, "O 2p": 20, "Ba 5d": 7, "Ga 4p": 1, "the rest": 5}, "shares_of_the_highest_filled_state_percent": {"O 2p": 99, "the rest": 1}, "shares_of_the_lowest_empty_state_percent": {"Nb 4d": 74, "O 2p": 13, "Ba 5d": 8, "the rest": 5}}, "ground_state": {"method": "r²SCAN", "program": "our DFT code", "energy_above_hull_meV_per_atom": 0, "magnetic_order": "none"}, "notes_on_the_results": {"notes": ["The highest energy at which Ba 5p holds most of the states is −9.70 eV, and the next band begins 3.20 eV above that."]}, "run_times": {"this_property": ["Our DFT code, r²SCAN single point with density of states, 2 runs (10 atoms, 6×6×6 k-mesh, 12×12×12 k-mesh for the density of states): 5 to 7 s each on 16 vCPUs (AMD EPYC).", "Of these, the runs added for the analysis of the shells (methods run: r²SCAN) used 80 vCPU-seconds.", "Of these, the runs added for the analysis of the band edges (methods run: r²SCAN) used 1.9 vCPU-minutes.", "A calculation may also rest on runs that weren't added for it."]}}